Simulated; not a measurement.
{"formula": "NbVNi6", "space_group": "Pmm2", "property": "Bader charges", "method": {"name": "r²SCAN, with Bader's analysis of the density", "program": "our DFT code", "known_error": "In our tests on over 100 crystals, our DFT code's and VASP's mean charges of an element differed by 0.01 e in the median, and by about 0.3 e at most, in perchlorates, where our DFT code's match a calculation with all the electrons."}, "notes": ["A Bader charge is not an oxidation state: in a salt it's usually smaller, and in an alloy it also counts how the atoms share the space.", "Our own script averages the atoms' charges, and gives any maximum of the density on a bond between two like atoms of a non-metal or metalloid to those atoms.", "Electrons between the atoms, as in an electride, count as an atom's unless the density has a maximum there."], "structure": {"cell": {"a": 4.138, "b": 5.009, "c": 4.426}, "sites": [["Nb", "1a", 0, 0, 0], ["V", "1d", 0.5, 0.5, 0.3052], ["Ni", "1b", 0, 0.5, 0.9891], ["Ni", "1c", 0.5, 0, 0.3413], ["Ni", "2g", 0, 0.2569, 0.493], ["Ni", "2h", 0.5, 0.2587, 0.8143]], "relaxed_in": "r²SCAN", "starting_structure": "a calculated one from the Alexandria database"}, "values": {"mean_charges_e": {"Nb": 1.27, "V": 1.17, "Ni": -0.41}, "mean_basin_volumes_Å3": {"Nb": 12.1, "V": 9.3, "Ni": 11.7}}, "ground_state": {"method": "r²SCAN", "program": "our DFT code", "energy_above_hull_meV_per_atom": 16, "magnetic_order": "none"}, "run_times": {"this_property": ["Our DFT code, r²SCAN single point with Bader charges (8 atoms, 896 k-points): 75 s on 4 vCPUs (AMD EPYC)."]}}